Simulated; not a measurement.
{"formula": "Ca2AgSn", "space_group": "Fm-3m", "property": "plasma frequency and Fermi velocity", "method": {"name": "r²SCAN", "program": "The DFT code and BoltzTraP2 26.3.1", "known_error": "In our tests on 28 metals, its plasma frequencies missed the measured ones by 13% in the median and were mostly too high, most of all in the magnets Fe and FeSn, at 1.7 and 2.6 times the measured."}, "notes": ["BoltzTraP2 interpolated the bands from 165 irreducible k-points. The sums over the Fermi surface are at 300 K, without spin–orbit coupling. The plasma frequency is Drude's, unscreened. All electrons are taken to have one mean free path λ, which isn't calculated. Correlations that make electrons heavier are left out."], "structure": {"cell": {"a": 7.512}, "sites": [["Ca", "8c", 0.25, 0.25, 0.25], ["Ag", "4a", 0, 0, 0], ["Sn", "4b", 0.5, 0.5, 0.5]], "relaxed_in": "r²SCAN", "starting_structure": "a calculated one from the Materials Project"}, "values": {"plasma_frequency_eV": 4.11, "rms_fermi_velocity_1e5_m_per_s": 5.67, "resistivity_times_mean_free_path_1e-16_ohm_m2": 18.7}, "ground_state": {"method": "r²SCAN", "program": "dft", "energy_above_hull_meV_per_atom": 25, "magnetic_order": "none"}, "notes_on_the_results": {"notes": ["On their own k-mesh, these sums have 0.53 states per eV and atom at the Fermi level."]}, "run_times": {"this_property": ["r²SCAN single point with band energies, 5 runs (4 atoms, 432 k-points): from 7 s (bands at 35 k-points) to 19 s (bands at 320 k-points) on 4 vCPUs (AMD EPYC), summing to 60 s.", "BoltzTraP2, band interpolation and Boltzmann transport, 3 runs (4 atoms): from 5 s (1 band, 35 irreducible k-points) to 8 s (2 bands, 73 irreducible k-points) on 4 vCPUs (Intel Xeon), summing to 20 s.", "Together these used 5.3 vCPU-minutes."]}}